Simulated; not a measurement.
{"formula": "NbAgZn2", "space_group": "P4/mmm", "property": "orbital make-up of the electronic states", "method": {"name": "r²SCAN, with Löwdin's projections of the states", "program": "our DFT code", "known_error": "In our tests on 61 crystals, our DFT code and VASP agreed within 0.05 eV on a centre and 1 point on a share nine times in ten, but another choice of orbitals often changes a share by 10 to 60% of itself, and typically moves a centre by 0.1 eV, or by 0.3 for an early metal's d and 0.7 for a metal's p."}, "notes": ["Our DFT code projects the states on free atoms' orbitals, made orthogonal by Löwdin's method, and our own script averages over energy, so counts and shares are approximate.", "A shell's centre is the mean energy of the middle 80% of its filled states, over all its element's atoms, and its marks are the means around their 10% and 90% points. Its count includes its share of the bonds, so a formally empty shell has one too.", "In our tests against measurement (in arXiv:1505.05245 and arXiv:2007.11150), r²SCAN put the d states of Zn and Cd 1.6 to 3.2 eV too high.", "Energies are from the Fermi level, and states are counted down to −12 eV, or −17 for Nb 4d and Zn 3d. A shell may have gaps between its marks, so its centre is a mean and needn't be a level. Weight in a distant band can pull a mark far out, and the centre too.", "Densities of states are of both spins, and are converged to about 5%, except beside narrow peaks and in dips. Those at the Fermi level are averaged over about 0.1 eV, so beside a steep edge they take in its tail."], "caution": "Some of these results are doubtful; see the notes after them.", "structure": {"cell": {"a": 2.855, "c": 7.703}, "sites": [["Nb", "1a", 0, 0, 0], ["Ag", "1b", 0, 0, 0.5], ["Zn", "2h", 0.5, 0.5, 0.2562]], "relaxed_in": "r²SCAN", "starting_structure": "a calculated one from the Alexandria database"}, "values": {"filled_shells": {"Nb 4d": {"electrons_per_atom": 4.8, "centre_eV": -1.99, "lower_mark_eV": -5.0, "upper_mark_eV": -0.5}, "Ag 4d": {"electrons_per_atom": 9.9, "centre_eV": -5.26, "lower_mark_eV": -6.8, "upper_mark_eV": -4.1}, "Zn 3d": {"electrons_per_atom": 10.0, "centre_eV": -7.52, "lower_mark_eV": -7.9, "upper_mark_eV": -6.9}}, "states_at_the_fermi_level_per_eV_per_atom": 0.36, "mean_states_per_eV_per_atom_in_ranges_from_the_fermi_level": {"−1.5 to 0 eV": 0.54, "−0.3 to 0 eV": 0.35, "0 to 0.3 eV": 0.38, "0 to 1.5 eV": 0.32}, "shares_at_the_fermi_level_percent": {"Nb 4d": 55, "Ag 4d": 3, "Zn 3d": 2, "the rest": 41}, "states_at_the_fermi_level_per_eV_per_atom_of_its_element": {"Nb 4d": 0.79, "Ag 4d": 0.038, "Zn 3d": 0.011}}, "ground_state": {"method": "r²SCAN", "program": "our DFT code", "energy_above_hull_meV_per_atom": 86, "magnetic_order": "none"}, "notes_on_the_results": {"notes": ["Within 1.5 eV of the Fermi level the density of states, per eV and atom and averaged over about 0.1 eV, is highest (0.74) at −1.15 eV. It stays above half of that from −2.48 to −0.43 eV, which reaches beyond those 1.5 eV. Within 1.5 eV of the Fermi level it is lowest (0.23) at +1.20 eV.", "The rest of the states lies in shells that aren't named, such as most elements' outer s, or in no orbital, as between the atoms. At the Fermi level it is so large that the named shells are a poor description. Most metals' empty p shells aren't projected on, so their neighbours' counts and shares take in part of that weight."]}, "run_times": {"this_property": ["Our DFT code, r²SCAN single point with density of states (4 atoms, 720 k-points, 4,761-point k-mesh for the density of states): 32 s on 4 vCPUs (Intel Xeon)."]}}